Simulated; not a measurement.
{"formula": "SrLu2O4", "space_group": "Pnma", "property": "point defect", "of": {"defect": "interstitial Sr"}, "method": {"name": "r²SCAN supercell at one k-point, searched from several starting structures in PBEsol, relaxed in VASP, given its energies by single points in our DFT code, corrected for its size, and set against HSE06's band edges", "program": "VASP 6.6.1 for the supercells' structures, with our DFT code for their energies, our DFT code for the band edges and the permittivity, and pydefect 0.10.1 for the correction", "known_error": "This sort of defect wasn't checked systematically, but donors' levels deeper than 0.1 eV were 0.4 eV from measured ones on average, and anion vacancies' 0.6 eV; formation energies were 0.5 eV off for Schottky and Frenkel pairs, nearly all in halides, and a like calculation of neutral oxygen vacancies was 0.8 eV off. All those tests but the oxygen vacancies' had VASP's energies for the supercells, and not our DFT code's. The cells weren't relaxed again in our DFT code, which would usually change the energies only slightly."}, "notes": ["Charges from +2 to 0 were calculated, in a supercell of 84 atoms whose images lie 10.0 Å apart. There, at one mean-value k-point, away from Γ, VASP relaxed seven defect structures with PBEsol, and then, with r²SCAN, the best at each charge that the defect held. A relaxation stops, often at its first step in the second functional, once it is predicted to gain under 4 meV more in the first or 8 meV in the second, and that gain is counted. One that runs out of steps may have up to 50 meV left. The size correction (after Kumagai and Oba) uses a static permittivity of 15.9 to 17.7 by axis.", "Only its likeliest places were calculated, so a lower one may have been missed. Only the nearest neighbours are listed, so longer bonds may be left out. HSE06 often makes so wide a gap too narrow, by a few tenths of an eV or, in the widest, by over 2 eV, so levels may lie further from one edge or both than is given, and one just inside the true gap may be missed. The edges' error also passes into the formation energies of charged states, and of those with a shallow or localised carrier.", "The remaining notes are on the crystal's structure and ground state.", "The gap in r²SCAN is typically 20 to 30% too narrow, by our tests."], "caution": "Some of these results are doubtful; see the notes after them.", "structure": {"cell": {"a": 9.965, "b": 3.331, "c": 11.73}, "sites": [["Sr", "4c", 0.2462, 0.25, 0.1508], ["Lu", "4c", 0.0739, 0.25, 0.3883], ["Lu", "4c", 0.0786, 0.25, 0.8912], ["O", "4c", 0.0757, 0.25, 0.5762], ["O", "4c", 0.2902, 0.25, 0.8306], ["O", "4c", 0.3776, 0.25, 0.521], ["O", "4c", 0.4816, 0.25, 0.2832]], "relaxed_in": "r²SCAN", "starting_structure": "a calculated one from the Open Quantum Materials Database"}, "values": {"host_band_gap_eV": 5.3, "stable_charges": [2, 1], "further_charges_may_be_stable": true, "transition_levels": [{"charges": "+2/+1", "above_valence_band_eV": null, "below_conduction_band_eV": null}], "formation_energy_with_fermi_level_at_valence_band_top_eV": {"+2": -1.5, "+1": null}, "formation_energy_with_fermi_level_in_mid_gap_eV": 3.81, "growth_for_these_energies": {"favours_the_defect": "most", "chemical_potentials_from_elements_at_0_K_eV": {"Sr": 0.0}, "in_equilibrium_with": ["elemental Sr"]}, "opposite_growth": {"chemical_potentials_from_elements_at_0_K_eV": {"Sr": -5.04}, "in_equilibrium_with": ["O₂ gas at 1000 K and 1 bar", "solid Lu₂O₃ from the Materials Project"], "adds_to_formation_energy_eV": 5.04}}, "ground_state": {"method": "r²SCAN", "program": "our DFT code", "energy_above_hull_meV_per_atom": 0, "magnetic_order": "none"}, "notes_on_the_results": {"notes": ["Aligned by the mean electrostatic potential, HSE06's valence-band top lies 0.94 eV below r²SCAN's, and its conduction-band bottom 0.30 eV above r²SCAN's, whose gap is 4.06 eV with the supercell's settings. Unless it is said below, a deep level stays put while those edges move, so its depth changes by that edge's shift.", "The formation energies and levels are from single points in our DFT code with r²SCAN, at the same k-point, on the structures that VASP relaxed: the perfect cell's and the defect's at charges of +2, +1 and 0. The elements' energies are our DFT code's too, as the chemical potentials are. The structures, the spins, the orbitals that decide which states count, the trapped electron's binding and the band masses are VASP's. So are r²SCAN's own gap and band edges above.", "The level (+2/+1) isn't settled: at a charge of +1, the search for a trapped electron found only one that has at most a quarter of its orbital on any one atom, and whose depth this method can't give. Such a carrier can still be a small polaron that one atom shares with its neighbours. By r²SCAN or r²SCAN+rVV10, with the self-interaction taken out, most that we examined had over two thirds of their orbital on seven atoms. It isn't known whether the defect can turn negative.", "At a charge of +2, it has 5 O at 2.22 to 2.39 Å and 1 Sr at 2.61 Å, and one Sr atom has moved 0.7 Å away from it.", "These further numbers aren't settled. A state at a charge of +1 isn't counted, since a carrier might trap itself more deeply. If it is counted, then by r²SCAN's own states, at +2, +1 and 0, (+2/+1) lies 0.15 eV below the conduction-band bottom, and (+1/0) lies 0.04 eV inside the conduction band. A carrier in a wide orbital is counted from its band edge there, and moves with it from r²SCAN to HSE06. The energy of an electron in a wide orbital depends on the cell. At its one k-point, the perfect crystal's lowest empty level lies 0.31 eV above the conduction-band bottom. At a charge of +1 the search for a trapped electron found one that is bound by 0.68 eV, but only 20% of it lies on its leading atom. The distortion that traps the electron costs 0.65 eV, so that its light would peak at 3.97 eV.", "Whether a charge more negative than +1 is stable isn't known, since that turns on an energy that this method can't give.", "These numbers aren't settled, and are only for information. With the Fermi level at the valence-band top, the formation energy came out at 3.68 eV or less at a charge of +1 and 8.95 eV or less at 0. A bound isn't a run's energy, but that of the next charge with a weakly bound carrier added.", "O₂ is taken as no richer than at 1000 K and 1 bar, and all else is at 0 K. With the Fermi level less than 0.75 eV above the valence-band top its energy is below zero, so it would form until it had pushed the Fermi level back.", "The remaining notes are on the crystal's structure and ground state.", "Learned potentials relaxed some other structures of this formula and put them higher, and DFT didn't calculate them, so one may still be lower."]}, "run_times": {"this_property": ["Our DFT code, r²SCAN single point (28 atoms, 24 k-points): 17 s on 4 vCPUs (AMD EPYC).", "Our DFT code, HSE06 single point (28 atoms, 12 k-points): 86 s on 16 vCPUs (AMD EPYC).", "Our DFT code, r²SCAN single point with band energies (28 atoms, 48 k-points, bands at 4 k-points): 30 s on 4 vCPUs (AMD EPYC).", "Our DFT code, r²SCAN DFPT Γ-point phonons, permittivity and Born charges with their ground state (28 atoms, 24 k-points, further k-points of its own for the field's response): 2.2 min on 16 vCPUs (AMD EPYC).", "pydefect, finite-size charge corrections, 15 runs: 2 to 7 s each on 4 vCPUs, summing to 55 s.", "Our DFT code, r²SCAN single point, 4 runs (1 k-point): from 44 s (84 atoms) to 3.0 min (85 atoms, spin-polarised, charged cell) on 4 vCPUs (Intel Xeon), summing to 5.4 min.", "Its runs, timed or not, include those on the perfect crystal, and any on an element, but not those behind its hull of competing phases."]}}